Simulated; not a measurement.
{"formula": "KMnBr2Cl", "space_group": "P4/mmm", "property": "effective masses", "method": {"name": "r²SCAN+U+rVV10 without spin–orbit coupling or phonons, as the bare bands' conductivity masses, averaged over each edge's carriers at 300 K", "program": "The DFT code and BoltzTraP2 26.3.1", "known_error": "We have no test on magnets, whose masses depend strongly on the functional and the U."}, "notes": ["A carrier's mass is the harmonic mean over directions.", "The distance to the next band is the least at one k-point, among the states within 0.1 eV of the edge.", "The moments are held in their order, which a real crystal may have lost at 300 K. Another order, even of nearly the same energy, can halve or double a heavy mass.", "These masses can depend strongly on the U, and with the same U two codes differed by a quarter in one of our tests. Real carriers in such a crystal may hop as small polarons, which are left out.", "The remaining notes are on the crystal's structure and ground state.", "In our tests on five chlorides and bromides, the gap in r²SCAN with a U was up to 1.5 eV too narrow.", "r²SCAN+U+rVV10 can choose the wrong magnetic order, or give one to a crystal that really has none."], "values": {"electron_mass_mₑ": 0.34, "electron_masses_by_direction_mₑ": {"in the ab plane": 0.32, "along c": 0.4}, "electron_density_of_states_mass_mₑ": 0.34, "effective_density_of_conduction_states_at_300_K_per_cm3": 4.9e+18, "distance_to_the_next_conduction_band_of_its_spin_eV": 0.39, "hole_mass_mₑ": 1.5, "hole_masses_by_direction_mₑ": {"in the ab plane": 1.1, "along c": 5.3}, "hole_density_of_states_mass_mₑ": 6.0, "effective_density_of_valence_states_at_300_K_per_cm3": 3.7e+20, "distance_to_the_next_valence_band_of_its_spin_eV": 0.01}, "structure": {"cell": {"a": 5.346, "c": 4.949}, "sites": [["K", "1a", 0, 0, 0], ["Mn", "1d", 0.5, 0.5, 0.5], ["Br", "2e", 0, 0.5, 0.5], ["Cl", "1c", 0.5, 0.5, 0]], "relaxed_in": "r²SCAN+U+rVV10 (U = 1.7 eV on Mn)", "starting_structure": "a calculated one from the Alexandria database"}, "ground_state": {"method": "r²SCAN+U+rVV10", "program": "dft", "energy_above_hull_meV_per_atom": 48, "magnetic_order": "antiferromagnetic"}, "notes_on_the_results": {"notes": ["The magnetic cell is twice as large as the crystal's primitive cell. That folds the bands, so the next band can be the same one, brought from another wavevector."]}, "run_times": {"this_property": ["r²SCAN+U+rVV10 single point with band energies, 6 runs (10 atoms, 5×5×5 k-mesh, spin-polarised): from 6 s (bands at 27 k-points) to 28 s (bands at 320 k-points) on 16 vCPUs, summing to 2.1 min.", "BoltzTraP2, band interpolation and Boltzmann transport (10 atoms, 14 bands, 666 irreducible k-points): 14 s on 4 vCPUs (AMD EPYC).", "Together these used 34 vCPU-minutes."]}}